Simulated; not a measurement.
{"formula": "Ba2GeSb4S10", "space_group": "P4_2/mbc", "property": "lattice thermal conductivity", "of": {"temperature_K": 300}, "method": {"name": "the phonons' Boltzmann equation with three-phonon, four-phonon and isotope scattering, and wave-like tunnelling between branches, on forces from r²SCAN+rVV10", "program": "The DFT code, phono3py 4.13 and FourPhonon 1.3, with our own scripts for the force constants", "known_error": "In our test of r²SCAN near 300 K on 7 crystals with such strongly damped phonons, it was typically a factor of 1.4 from the measured value, and mostly too low."}, "notes": ["The conductivity is a mean over directions, for the perfect lattice as it is at 0 K, whether or not that survives to this temperature.", "The force constants were fitted to the forces in 22 randomly displaced supercells, with Born charges found by perturbation theory with r²SCAN.", "The strongest bonds set the cubic forces' share, which says little of a loosely held atom.", "The carriers' medians are weighted by the heat that each mode carries, and that of the free path needn't be the product of the other two. These medians follow whichever modes still carry the heat, so more scattering can raise them.", "Branches are counted from the lowest at each wavevector.", "The phonons' mesh has 75 wavevectors, and a listed mode's share of the heat is that of all its equivalent wavevectors together. The modes nearest Γ also stand for the longer waves that the mesh misses, so their shares, and those of the lowest frequencies, depend on the mesh.", "Tunnelling between branches is in the conductivity, and is left out of the shares of the heat and of the medians.", "An element's sites are numbered in the order in which the structure lists them.", "Wavevectors q are in the reciprocal axes of the conventional cell.", "The values leave out spin–orbit coupling.", "The remaining notes are on the crystal's structure and ground state.", "The gap in r²SCAN+rVV10 is typically 20 to 30% too narrow, by our tests."], "caution": "Some of these results are doubtful; see the notes after them.", "structure": {"cell": {"a": 11.393, "c": 13.569}, "sites": [["Ba", "8g", 0.2334, 0.7334, 0.25], ["Ge", "4b", 0, 0, 0.25], ["Sb", "8h", 0.039, 0.845, 0], ["Sb", "8h", 0.1309, 0.4126, 0], ["S", "8h", 0.2306, 0.7437, 0], ["S", "16i", 0.0192, 0.1531, 0.3492], ["S", "16i", 0.021, 0.3185, 0.1335]], "relaxed_in": "r²SCAN+rVV10", "starting_structure": "a measured one from the Crystallography Open Database"}, "values": {"conductivity_W_per_m_K": 0.6, "conductivity_by_axis_W_per_m_K": {"a": 0.56, "b": 0.56, "c": 0.69}, "isotopically_pure_conductivity_W_per_m_K": 0.61, "conductivity_in_100_nm_grains_W_per_m_K": 0.52, "conductivity_by_axis_within_one_100_nm_grain_W_per_m_K": {"a": 0.48, "b": 0.48, "c": 0.62}, "frequency_below_which_heat_is_carried_in_100_nm_grains_cm-1": {"50%": 26, "90%": 94}, "percent_of_heat_by_the_lowest_three_branches_in_100_nm_grains": 67, "lattice_thermal_diffusivity_mm2_per_s": 0.41, "isochoric_heat_capacity_MJ_per_m3_K": 1.48, "heat_carriers": {"median_free_path_nm": 20, "median_speed_km_per_s": 1.8, "median_lifetime_ps": 11, "percent_of_heat_capacity_that_carries_half_the_heat": 0.35}, "frequency_below_which_heat_is_carried_cm-1": {"50%": 23, "90%": 77}, "percent_of_heat_by_frequency_cm-1": {"0 to 20": 42, "20 to 40": 39, "40 to 60": 5, "60 to 80": 4, "80 to 100": 2, "100 to 120": 1, "120 to 140": 1, "over 140": 5}, "percent_of_heat_by_branch": {"1": 25, "2": 28, "3": 20, "4": 2, "5": 4, "6": 0, "7 to 204": 19}, "modes_that_carry_the_most_heat": [{"branch": 3, "at": "q = (1/5, 0, 0)", "equivalent_wavevectors": 4, "frequency_cm-1": 18, "speed_km_per_s": 2.9, "lifetime_ps": 20, "percent_of_heat": 8.4}, {"branch": 1, "at": "q = (1/5, 0, 0)", "equivalent_wavevectors": 4, "frequency_cm-1": 12, "speed_km_per_s": 2.0, "lifetime_ps": 31, "percent_of_heat": 6.9}, {"branch": 2, "at": "q = (1/5, 0, 0)", "equivalent_wavevectors": 4, "frequency_cm-1": 12, "speed_km_per_s": 2.0, "lifetime_ps": 33, "percent_of_heat": 6.8}, {"branch": 2, "at": "q = (1/5, 0, 1/3)", "equivalent_wavevectors": 8, "frequency_cm-1": 20, "speed_km_per_s": 1.8, "lifetime_ps": 14, "percent_of_heat": 5.3}, {"branch": 3, "at": "q = (0, 0, 1/3)", "equivalent_wavevectors": 2, "frequency_cm-1": 28, "speed_km_per_s": 3.2, "lifetime_ps": 11, "percent_of_heat": 4.7}, {"branch": 1, "at": "q = (1/5, 0, 1/3)", "equivalent_wavevectors": 8, "frequency_cm-1": 19, "speed_km_per_s": 1.8, "lifetime_ps": 11, "percent_of_heat": 4.4}, {"branch": 3, "at": "q = (1/5, 1/5, 0)", "equivalent_wavevectors": 4, "frequency_cm-1": 26, "speed_km_per_s": 2.6, "lifetime_ps": 13, "percent_of_heat": 4.2}, {"branch": 2, "at": "q = (1/5, 1/5, 1/3)", "equivalent_wavevectors": 8, "frequency_cm-1": 22, "speed_km_per_s": 1.8, "lifetime_ps": 10, "percent_of_heat": 3.3}], "heat_capacity_weighted_anharmonic_linewidth_percent_of_frequency": 4.7, "cubic_forces_at_classical_thermal_displacements_percent_of_harmonic": 18, "four_phonon_percent_of_heat_carrying_phonons_scattering": 11, "tunnelling_percent_of_conductivity": 39}, "ground_state": {"method": "r²SCAN+rVV10", "program": "dft", "energy_above_hull_meV_per_atom": 0, "magnetic_order": "none"}, "notes_on_the_results": {"notes": ["The conductivity would be 8% higher without four-phonon scattering, and unchanged in the relaxation-time approximation.", "Our own correction for the longest sound waves, which phono3py's mesh samples poorly, gives 13% of the conductivity.", "The grains' walls are taken to scatter every phonon. The conductivity in grains includes 0.24 W/(m K) of tunnelling, which was calculated again with the walls' scattering added to the modes' widths. The values by axis within one grain include tunnelling.", "Tunnelling isn't calculated again for the mean values without four-phonon scattering and with one isotope of each element, but is held at 0.24 W/(m K).", "By the fitted force constants, the lowest optical mode at Γ is 37 cm⁻¹, moving the atoms mostly perpendicular to c, with 50% of its kinetic energy on Sb (32% on Sb2 and 18% on Sb1), 34% on Ba and 16% on S; and the lowest mode of the waves that double the cell, at Z, is 22 cm⁻¹, moving the atoms mostly perpendicular to c, with 41% of its kinetic energy on Sb (23% on Sb2 and 18% on Sb1), 28% on Ba and 25% on S (10% on S2 and 10% on S3). Under 40 cm⁻¹ the fit can be off by tens of cm⁻¹, and can hide a weak instability. A mode can be low because its atoms are heavy, so these shares needn't show which atom is held most loosely.", "At 300 K its phonons are strongly damped. Heat then also shifts their frequencies, which is left out, and can change the value by a third or more.", "A separate calculation of its harmonic spectrum, by frozen waves, found no imaginary mode at its own wavevectors."]}, "run_times": {"this_property": ["Drawing of randomly displaced supercells: 5 s on 4 vCPUs (AMD EPYC).", "r²SCAN+rVV10 single point, 26 runs: from 27 s (204 atoms, 1 k-point) to 4.8 min (340 atoms, 4 k-points) on 16 vCPUs, summing to 41 min.", "r²SCAN DFPT permittivity and Born charges with their ground state (68 atoms, 3×3×3 k-mesh, further k-points of its own for the field's response): 2.2 min on 16 vCPUs (AMD EPYC).", "phono3py and FourPhonon, phonon Boltzmann transport with three-phonon scattering and randomly sampled four-phonon processes, after a fit of force constants to given forces (68 atoms, 75 three-phonon q-points): 10 min on 16 vCPUs (AMD EPYC).", "Together these used 14 vCPU-hours."]}}